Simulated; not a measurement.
{"formula": "Tb2Ni2In", "space_group": "Cmmm", "property": "orbital make-up of the electronic states", "method": {"name": "r²SCAN, with Löwdin's projections of the states", "program": "our DFT code", "known_error": "In our tests on 61 crystals, our DFT code and VASP agreed within 0.05 eV on a centre and 1 point on a share nine times in ten, but another choice of orbitals often changes a share by 10 to 60% of itself, and typically moves a centre by 0.1 eV, or by 0.3 for an early metal's d and 0.7 for a metal's p."}, "notes": ["Our DFT code projects the states on free atoms' orbitals, made orthogonal by Löwdin's method, and our own script averages over energy, so counts and shares are approximate.", "A shell's centre is the mean energy of the middle 80% of its filled states, over all its element's atoms, and its marks are the means around their 10% and 90% points. Its count includes its share of the bonds, so a formally empty shell has one too.", "Energies are from the Fermi level, and states are counted down to −12 eV, or −17 for Tb 5d, In 5s and In 5p. A shell may have gaps between its marks, so its centre is a mean and needn't be a level. Weight in a distant band can pull a mark far out, and the centre too.", "Densities of states are of both spins, and are converged to about 5%, except beside narrow peaks and in dips. Those at the Fermi level are averaged over about 0.1 eV, so beside a steep edge they take in its tail.", "The rest of the states lies in shells that aren't named, such as most elements' outer s, or in no orbital, as between the atoms. Most metals' empty p shells aren't projected on, so their neighbours' counts and shares take in part of that weight.", "The d shell of Tb is wide enough to take in part of the neighbours' states, so its weight in the filled states and at the Fermi level can be too high.", "These states are calculated without spin–orbit coupling, which would split In 5p.", "The remaining notes are on the crystal's structure and ground state.", "Tb is calculated as trivalent, with its 4f electrons held in the core, so their moment and levels are left out. Its PAW file is pslibrary's, regenerated with an added f projector that was set by agreement with VASP."], "values": {"filled_shells": {"Tb 5d": {"electrons_per_atom": 2.2, "centre_eV": -2.28, "lower_mark_eV": -4.7, "upper_mark_eV": -0.4}, "Ni 3d": {"electrons_per_atom": 8.9, "centre_eV": -1.91, "lower_mark_eV": -2.9, "upper_mark_eV": -0.9}, "In 5s": {"electrons_per_atom": 1.2, "centre_eV": -5.7, "lower_mark_eV": -7.2, "upper_mark_eV": -2.8}, "In 5p": {"electrons_per_atom": 2.3, "centre_eV": -2.03, "lower_mark_eV": -4.9, "upper_mark_eV": -0.5}}, "states_at_the_fermi_level_per_eV_per_atom": 0.53, "mean_states_per_eV_per_atom_in_ranges_from_the_fermi_level": {"−1.5 to 0 eV": 1.17, "−0.3 to 0 eV": 0.53, "0 to 0.3 eV": 0.56, "0 to 1.5 eV": 0.64}, "shares_at_the_fermi_level_percent": {"Tb 5d": 38, "Ni 3d": 30, "In 5p": 17, "In 5s": 2, "the rest": 14}, "states_at_the_fermi_level_per_eV_per_atom_of_its_element": {"Tb 5d": 0.5, "Ni 3d": 0.4, "In 5s": 0.041, "In 5p": 0.44}}, "structure": {"cell": {"a": 3.866, "b": 14.235, "c": 3.689}, "sites": [["Tb", "4i", 0, 0.1377, 0], ["Ni", "4j", 0, 0.2998, 0.5], ["In", "2c", 0.5, 0, 0.5]], "relaxed_in": "r²SCAN", "starting_structure": "a calculated one from the Materials Project"}, "ground_state": {"method": "r²SCAN", "program": "our DFT code", "energy_above_hull_meV_per_atom": 0, "magnetic_order_without_4f_moments": "none"}, "notes_on_the_results": {"notes": ["Within 1.5 eV of the Fermi level the density of states, per eV and atom and averaged over about 0.1 eV, is highest (2.53) at the lower end of that range. Within 1.5 eV of the Fermi level it is lowest (0.52) at −0.20 eV."]}, "run_times": {"this_property": ["Our DFT code, r²SCAN single point with density of states (5 atoms, 10×10×10 k-mesh, 18×18×18 k-mesh for the density of states): 24 s on 16 vCPUs (AMD EPYC)."]}}